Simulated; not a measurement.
{"formula": "Sc2Se3", "space_group": "R-3m", "property": "effective masses", "method": {"name": "r²SCAN+rVV10 without spin–orbit coupling or phonons, as the bare bands' conductivity masses, averaged over each edge's carriers at 300 K", "program": "The DFT code and BoltzTraP2 26.3.1", "known_error": "In our tests against HSE06 with spin–orbit coupling, r²SCAN's mean masses were 8% off for the electrons of 12 semiconductors and 13% off for the holes of nine, which were mostly too light."}, "notes": ["A carrier's mass is the harmonic mean over directions.", "The distance to the next band is the least at one k-point, among the states within 0.1 eV of the edge.", "Coordinates of k are in the reciprocal axes of the conventional cell.", "The remaining notes are on the crystal's structure and ground state.", "The gap in r²SCAN+rVV10 is typically 20 to 30% too narrow, by our tests."], "caution": "The crystal's structure or ground state is in some doubt; see the notes after the results.", "values": {"electron_mass_mₑ": 0.71, "electron_masses_by_direction_mₑ": {"in the ab plane": 0.63, "along c": 0.99}, "electron_density_of_states_mass_mₑ": 2.0, "effective_density_of_conduction_states_at_300_K_per_cm3": 7e+19, "conduction_bottom_at": "zone-boundary point k = (0, 0.5, 1)", "distance_to_the_next_conduction_band_eV": 0.79, "hole_mass_mₑ": 0.61, "hole_masses_by_direction_mₑ": {"in the ab plane": 0.96, "along c": 0.36}, "hole_density_of_states_mass_mₑ": 2.4, "effective_density_of_valence_states_at_300_K_per_cm3": 9.3e+19, "valence_top_at": "near k = (0.09, 0.08, 0)", "distance_to_the_next_valence_band_eV": 0.18}, "structure": {"cell": {"a": 3.857, "c": 29.752}, "sites": [["Sc", "6c", 0, 0, 0.2737], ["Se", "3a", 0, 0, 0], ["Se", "6c", 0, 0, 0.4379]], "relaxed_in": "r²SCAN+rVV10", "starting_structure": "a calculated one from the Open Quantum Materials Database"}, "ground_state": {"method": "r²SCAN+rVV10", "program": "dft", "energy_above_hull_meV_per_atom": 84, "magnetic_order": "none"}, "notes_on_the_results": {"notes": ["The remaining notes are on the crystal's structure and ground state.", "The crystal lies 84 meV per atom above another structure of this formula, one from the Materials Project in space group Fddd."]}, "run_times": {"this_property": ["r²SCAN+rVV10 single point with band energies, 4 runs (5 atoms, 100 k-points): from 6 s (bands at 1 k-point) to 17 s (bands at 223 k-points) on 4 vCPUs (AMD EPYC), summing to 42 s.", "r²SCAN+rVV10 single point with band energies, 3 runs (5 atoms, 100 k-points): from 7 s (bands at 249 k-points) to 12 s (bands at 320 k-points) on 16 vCPUs (AMD EPYC), summing to 27 s.", "BoltzTraP2, band interpolation and Boltzmann transport (5 atoms, 4 bands, 581 irreducible k-points): 39 s on 4 vCPUs (AMD EPYC).", "Together these used 13 vCPU-minutes."]}}